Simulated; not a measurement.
{"material": "amorphous SiO₂/largely crystalline HfO₂ with an oxide layer of 75% Na and 25% Tb", "family": "dipole layers between amorphous silica and largely crystalline hafnia", "design": {"dopant": "Na", "codopant": "Tb", "share": 25}, "added_cations_1e14_per_cm2": {"Na": 5.44, "Tb": 1.81}, "method": "Learned potentials made this structure. NEP89 quenched the two films, and PET-MAD relaxed them, and then, with every mass set to 25 u, melted the middle of the stack at 5000 K, held it at 3200 K for 4.5 ps, cooled it to 1400 K in 9 ps and then to 100 K, and relaxed it. r²SCAN in our DFT code at 500 eV (PAW, Γ point, dipole correction) then relaxed it for up to 12 steps, towards 0.12 eV/Å. Atoms tagged 0 stayed where the potentials put them, and those tagged 2 moved as one body. The undoped stacks' and crystalline oxides' values were calculated beforehand in our DFT code, with the same PAW files. A threshold shift is the vacuum step of a blank, which is the same stack with a layer of HfO₂, less this stack's. The learned potential is poor for open 4f shells, so it melted Y in place of Tb, and only the DFT relaxation tells the two apart. There Tb is trivalent, with its 4f electrons held in the core, so their levels are left out of the gap.", "check_against_measurements": "This method missed its check: for six elements, differences between mean shifts were 0.32 V off, where 0.25 was allowed and predicting no change gives 0.44. That supports a large change's direction, and not its size. The other quantities are unchecked. No measured shift was compared for Na. No measured shift was compared for Tb.", "limits": "There is no silicon channel, gate metal or fixed charge, and the layer was put at the interface by hand. The potentials have no explicit long-range electrostatics. PET-MAD's energies favour large dipoles more than r²SCAN's do, so it probably exaggerates differences between layers. The slab's free faces can set its gap. The melt's height is fixed by an assumed volume for each oxide, which the added thickness mostly repeats.", "note": "This is one small glass. Its step scatters from glass to glass by 0.6 to 1.2 V, depending on the layer, so only the mean of many is a prediction. A state's shares are as our DFT code divides it among the atoms, and another division would give other shares.", "caution": "Some of these results are doubtful; see the notes after them.", "zero_of_the_shifts": "The blank only adds HfO₂ to HfO₂, which should shift nothing, yet its vacuum step lies 0.26 ± 0.05 V from that of the stack with no layer, for an unknown cause. So the zero of these shifts is unsure by about that much, and those from the blank were mostly more negative than the measured ones.", "threshold_shift_of_all_cells_V": {"mean": -1.317, "standard_error": 0.083, "cells": 126, "mean_from_the_stack_with_no_layer": -1.059}, "r2SCAN": {"vacuum_step_hafnia_less_silica_eV": 0.767, "slab_gap_eV": 3.354, "highest_filled_state_shares": {"Si": 0.0, "O": 0.95, "Hf": 0.05, "Tb": 0.0, "Na": 0.0}, "lowest_empty_state_shares": {"Si": 0.29, "O": 0.67, "Hf": 0.0, "Tb": 0.01, "Na": 0.04}, "threshold_shift_V": -2.6, "largest_force_left_eV_per_angstrom": 0.099, "dopants": {"Na": {"effective_coordination_number": 3.98, "oxygen_bond_angstrom": 2.396, "share_of_its_oxygens_on_Si": 0.57, "share_of_its_oxygens_on_Hf": 0.57}, "Tb": {"effective_coordination_number": 4.74, "oxygen_bond_angstrom": 2.262, "share_of_its_oxygens_on_Si": 0.44, "share_of_its_oxygens_on_Hf": 0.67}}, "Si_O_Si_bridges": 42, "oxygens_on_one_Si": 12, "O_O_bonds": 0}, "structure_from_the_learned_potentials": {"cell_angstrom": [10.5, 10.5, 29.0], "elements": "Si O O O O Si O Si O O O O O O O O Si O O O O Si Si O Si Si Si Si O O O O O O O O O Si O O O Si Si O O O Si O Si Si Si Si O O Si O O O O O O O Si Si O O Si Si O Si O O Hf O O O Hf O O Hf O Hf Hf Hf O O O Hf Hf Hf O O O O O O O O O O O Hf O Hf Hf O O O Hf Hf O Hf O Hf O O O O O Hf Hf O O O O O Hf O O O O Hf Hf O Hf O O O O O O O Hf Hf Tb O Na Na Na O Tb O O O O Na Na Na", "tags": "11111001100110100000000001110111011111111100100110011011011010110000000121211111112121121212121212212222112111111121222221222111221221112222122211111111111111", "positions_angstrom": [[0.88, 0.312, 11.9], [6.185, 3.551, 11.465], [2.738, 3.127, 16.416], [9.966, 6.402, 11.348], [4.175, 0.134, 10.714], [8.188, 0.898, 7.087], [1.486, 5.811, 5.438], [3.919, 0.534, 12.344], [7.745, 5.451, 12.169], [5.612, 6.841, 7.435], [10.018, 4.666, 8.698], [8.547, 3.334, 10.652], [8.302, 7.97, 12.602], [2.063, 1.444, 8.058], [8.864, 9.355, 10.557], [3.98, 1.221, 6.11], [5.26, 0.381, 6.68], [0.76, 6.857, 7.754], [5.217, 0.581, 8.281], [10.128, 4.132, 6.191], [8.543, 2.496, 7.414], [6.962, 6.324, 8.234], [1.515, 7.2, 6.348], [6.756, 0.891, 6.275], [4.861, 9.972, 9.389], [0.836, 5.564, 11.332], [10.102, 2.755, 10.776], [7.226, 7.909, 15.663], [9.312, 0.175, 6.113], [3.763, 6.39, 14.175], [9.624, 6.121, 14.001], [1.75, 6.132, 12.519], [3.102, 7.544, 6.561], [10.458, 9.652, 12.609], [4.526, 2.048, 12.568], [0.342, 3.018, 15.415], [6.289, 9.416, 10.026], [1.656, 3.96, 15.544], [1.312, 10.423, 10.368], [10.466, 1.912, 9.415], [6.846, 5.424, 9.65], [5.02, 3.593, 12.64], [1.259, 4.335, 6.152], [4.125, 8.691, 8.696], [1.627, 5.84, 9.959], [7.865, 5.227, 7.368], [2.407, 1.551, 6.428], [8.694, 8.471, 15.318], [8.939, 6.477, 12.62], [0.943, 5.465, 8.575], [9.067, 4.085, 7.447], [7.787, 9.16, 9.389], [7.862, 0.063, 12.758], [0.387, 9.993, 7.978], [8.844, 9.465, 12.208], [4.673, 10.081, 13.343], [1.448, 0.438, 5.732], [10.366, 1.605, 11.915], [3.912, 4.664, 12.127], [7.754, 7.709, 8.666], [0.533, 3.967, 11.304], [8.077, 10.421, 8.432], [7.376, 4.509, 10.913], [2.955, 5.351, 13.266], [0.643, 8.482, 5.795], [5.111, 9.277, 6.356], [0.287, 9.986, 6.354], [4.492, 8.036, 7.239], [2.027, 2.975, 5.694], [0.948, 0.635, 8.979], [1.867, 4.512, 7.655], [2.33, 4.109, 14.064], [8.457, 9.611, 22.023], [8.494, 7.849, 18.072], [4.576, 9.604, 23.509], [3.678, 2.446, 19.728], [10.094, 0.851, 19.449], [7.221, 6.316, 16.254], [6.361, 1.151, 18.321], [5.249, 5.699, 15.375], [1.084, 9.631, 15.796], [4.524, 7.864, 19.43], [0.622, 0.85, 23.12], [1.89, 9.609, 17.665], [7.342, 0.862, 21.74], [8.751, 6.022, 19.928], [6.02, 6.635, 19.078], [5.874, 0.857, 23.134], [7.585, 5.855, 18.258], [3.214, 6.095, 22.029], [3.402, 9.61, 19.957], [1.767, 9.597, 23.548], [3.332, 6.272, 19.768], [4.576, 6.099, 23.511], [0.72, 6.229, 19.532], [1.769, 6.095, 23.548], [6.526, 4.143, 17.87], [7.022, 6.111, 23.562], [1.772, 2.596, 23.547], [8.69, 2.493, 19.756], [4.626, 4.355, 21.546], [0.625, 7.848, 23.124], [4.623, 0.852, 21.548], [0.624, 4.348, 23.123], [2.301, 2.411, 18.222], [3.41, 0.583, 17.808], [4.58, 2.607, 23.503], [1.687, 4.327, 18.422], [7.741, 2.597, 17.835], [10.033, 7.833, 19.4], [4.062, 5.687, 16.889], [4.671, 0.655, 19.404], [6.045, 7.516, 14.587], [10.384, 4.363, 19.486], [9.869, 0.862, 21.536], [0.789, 2.479, 19.73], [9.874, 7.856, 21.541], [4.627, 7.847, 21.551], [9.827, 9.611, 23.494], [5.873, 4.357, 23.136], [8.46, 6.111, 22.029], [3.35, 8.145, 17.71], [7.345, 7.859, 21.743], [7.022, 2.609, 23.556], [7.019, 9.609, 23.553], [8.712, 9.659, 19.94], [2.255, 6.204, 17.92], [5.903, 9.44, 19.485], [2.096, 0.848, 21.732], [9.828, 6.106, 23.502], [9.153, 4.347, 17.871], [8.458, 2.612, 22.025], [3.212, 9.598, 22.03], [0.862, 1.051, 17.661], [7.44, 9.696, 18.278], [0.693, 9.57, 19.324], [9.871, 4.359, 21.54], [2.1, 7.846, 21.739], [7.344, 4.364, 21.745], [2.096, 4.347, 21.734], [1.313, 5.524, 16.046], [9.83, 2.607, 23.496], [5.875, 7.855, 23.138], [3.212, 2.599, 22.025], [0.159, 7.581, 15.421], [5.525, 4.079, 14.108], [9.02, 4.352, 15.375], [6.612, 0.892, 14.511], [4.817, 4.526, 19.304], [0.78, 7.701, 17.546], [10.089, 1.059, 15.844], [2.292, 0.572, 12.626], [8.899, 0.578, 17.768], [8.148, 2.212, 15.92], [6.502, 9.056, 16.582], [5.984, 8.472, 12.558], [4.273, 8.925, 15.27], [6.96, 1.342, 11.135]]}, "structure_after_r2SCAN": {"cell_angstrom": [10.5, 10.5, 29.0], "elements": "Si O O O O Si O Si O O O O O O O O Si O O O O Si Si O Si Si Si Si O O O O O O O O O Si O O O Si Si O O O Si O Si Si Si Si O O Si O O O O O O O Si Si O O Si Si O Si O O Hf O O O Hf O O Hf O Hf Hf Hf O O O Hf Hf Hf O O O O O O O O O O O Hf O Hf Hf O O O Hf Hf O Hf O Hf O O O O O Hf Hf O O O O O Hf O O O O Hf Hf O Hf O O O O O O O Hf Hf Tb O Na Na Na O Tb O O O O Na Na Na", "tags": "11111001100110100000000001110111011111111100100110011011011010110000000121211111112121121212121212212222112111111121222221222111221221112222122211111111111111", "positions_angstrom": [[0.813, 0.251, 11.896], [6.098, 3.399, 11.322], [2.661, 2.447, 16.266], [9.924, 6.201, 11.327], [4.069, 0.043, 10.664], [8.188, 0.898, 7.087], [1.486, 5.811, 5.438], [3.85, 0.329, 12.313], [7.586, 5.36, 12.06], [5.612, 6.841, 7.435], [10.018, 4.666, 8.698], [8.498, 3.276, 10.579], [8.356, 7.771, 12.581], [2.063, 1.444, 8.058], [8.837, 9.305, 10.585], [3.98, 1.221, 6.11], [5.26, 0.381, 6.68], [0.76, 6.857, 7.754], [5.217, 0.581, 8.281], [10.128, 4.132, 6.191], [8.543, 2.496, 7.414], [6.962, 6.324, 8.234], [1.515, 7.2, 6.348], [6.756, 0.891, 6.275], [4.861, 9.972, 9.389], [0.812, 5.401, 11.338], [10.032, 2.665, 10.729], [7.179, 7.397, 15.569], [9.312, 0.175, 6.113], [3.652, 5.951, 14.278], [9.488, 5.648, 13.903], [1.679, 5.844, 12.607], [3.102, 7.544, 6.561], [10.43, 9.576, 12.622], [4.589, 1.781, 12.506], [0.296, 2.339, 15.199], [6.287, 9.43, 10.022], [1.583, 3.304, 15.412], [1.26, 10.396, 10.358], [10.425, 1.875, 9.353], [6.765, 5.366, 9.584], [4.985, 3.349, 12.55], [1.259, 4.335, 6.152], [4.125, 8.691, 8.696], [1.609, 5.787, 9.983], [7.865, 5.227, 7.368], [2.407, 1.551, 6.428], [8.661, 7.96, 15.268], [8.865, 6.23, 12.578], [0.943, 5.465, 8.575], [9.067, 4.085, 7.447], [7.782, 9.163, 9.396], [7.802, -0.201, 12.874], [0.387, 9.993, 7.978], [8.83, 9.292, 12.244], [4.549, 9.765, 13.236], [1.448, 0.438, 5.732], [10.238, 1.496, 11.853], [3.832, 4.396, 12.105], [7.754, 7.709, 8.666], [0.542, 3.808, 11.227], [8.077, 10.421, 8.432], [7.273, 4.397, 10.821], [2.86, 4.963, 13.305], [0.643, 8.482, 5.795], [5.111, 9.277, 6.356], [0.287, 9.986, 6.354], [4.492, 8.036, 7.239], [2.027, 2.975, 5.694], [0.948, 0.635, 8.979], [1.867, 4.512, 7.655], [2.275, 3.616, 13.947], [8.402, 8.904, 21.92], [8.472, 7.192, 17.966], [4.521, 8.897, 23.406], [3.624, 1.762, 19.611], [10.058, 0.18, 19.356], [7.13, 5.81, 16.173], [6.328, 0.508, 18.28], [5.205, 5.213, 15.381], [1.106, 8.928, 15.737], [4.48, 7.175, 19.338], [0.567, 0.142, 23.017], [1.894, 8.929, 17.636], [7.287, 0.155, 21.637], [8.694, 5.332, 19.817], [5.987, 5.962, 18.979], [5.819, 0.15, 23.031], [7.55, 5.212, 18.146], [3.159, 5.388, 21.926], [3.328, 8.92, 19.824], [1.712, 8.89, 23.445], [3.286, 5.578, 19.661], [4.522, 5.391, 23.408], [0.666, 5.523, 19.47], [1.714, 5.387, 23.445], [6.482, 3.511, 17.701], [6.967, 5.403, 23.459], [1.717, 1.888, 23.444], [8.656, 1.832, 19.656], [4.572, 3.647, 21.443], [0.57, 7.14, 23.022], [4.568, 0.145, 21.445], [0.569, 3.64, 23.021], [2.253, 1.737, 18.099], [3.393, -0.089, 17.684], [4.524, 1.899, 23.4], [1.594, 3.631, 18.292], [7.697, 1.963, 17.739], [9.996, 7.146, 19.321], [4.002, 4.973, 16.855], [4.62, -0.02, 19.31], [6.017, 7.043, 14.466], [10.32, 3.664, 19.395], [9.814, 0.154, 21.433], [0.76, 1.786, 19.631], [9.819, 7.149, 21.438], [4.572, 7.14, 21.448], [9.772, 8.904, 23.391], [5.818, 3.65, 23.033], [8.405, 5.403, 21.926], [3.341, 7.453, 17.599], [7.29, 7.152, 21.64], [6.967, 1.901, 23.453], [6.964, 8.901, 23.45], [8.666, 8.974, 19.84], [2.202, 5.501, 17.862], [5.842, 8.759, 19.379], [2.041, 0.14, 21.629], [9.773, 5.398, 23.399], [9.104, 3.678, 17.756], [8.403, 1.904, 21.922], [3.158, 8.891, 21.928], [0.825, 0.367, 17.551], [7.4, 9.064, 18.216], [0.642, 8.901, 19.249], [9.816, 3.652, 21.437], [2.045, 7.138, 21.636], [7.289, 3.657, 21.642], [2.041, 3.639, 21.631], [1.21, 4.848, 15.952], [9.775, 1.9, 23.393], [5.82, 7.147, 23.035], [3.157, 1.892, 21.923], [0.111, 6.949, 15.433], [5.546, 3.746, 14.01], [8.982, 3.693, 15.22], [6.455, 0.381, 14.67], [4.779, 3.843, 19.185], [0.766, 7.028, 17.526], [10.03, 0.357, 15.735], [2.234, 0.501, 12.604], [8.853, -0.064, 17.675], [8.1, 1.567, 15.837], [6.446, 8.52, 16.497], [5.989, 8.2, 12.561], [4.112, 8.401, 15.106], [6.922, 1.202, 11.412]]}, "notes_on_the_results": {"known_limit": "Where our DFT code holds a lanthanide's 4f shell in the core, it uses pslibrary's PAW files with an added f projector. That projector was set by agreement with VASP, so a repeat in VASP isn't wholly independent. "}, "run_times": ["melt and quench of 2 cells with the learned potential PET-MAD, 64 runs (158 atoms): 2,491 to 6,196 s each on 4 vCPUs (AMD EPYC, Intel Xeon).", "r²SCAN relaxation in our DFT code, 127 runs (158 atoms): 100 to 1,220 s each on 16 vCPUs (AMD EPYC, Intel Xeon).", "HSE06 single point in our DFT code, 4 runs (158 atoms): 748 to 918 s each on 16 vCPUs (Intel Xeon)."]}